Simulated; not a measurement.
{"series": "A molecule breaks one of a surface atom's bonds (the etchant: HF; the surface: α-cristobalite SiO₂(101) with 4.9 single silanols per nm²; the site: 1; the bond: to *O (a back bond); the atom's end groups: F; the atom's bonds to the solid: 3; the strain, in %: -2)", "what_changes": "the proton's relay", "about": "These values are gathered from the members' own records, and the series may have further members that aren't given here. A pair of members is compared in the methods that have both. The methods disagree on it if two put it in opposite orders, each by more than any stated margin, and it's otherwise too close to tell if one is within that margin. Signs are counted likewise. A percentage is null where the mean size is within the margin. Agreement between methods doesn't show that they're right.", "quantities": [{"quantity": "the barrier from the lowest earlier minimum on the surface to the saddle, in eV", "methods_and_checks": ["Plane-wave PAW DFT on slabs in VASP 6.6.1, with no zero-point terms. A learned potential proposed the structures, r²SCAN+rVV10 converged them, and any other method is a single point on those. Where 17 saddles from the same search were set against experiments, mostly for small molecules on silicon and metals, r²SCAN+rVV10's energy from the gas was off by 0.38 eV on average (70% of their mean size), and too low in 16. Against seven measured activation energies of eliminations from silanes, halodisilanes and germanes in the gas, r²SCAN+rVV10 with zero-point terms was off by 0.18 eV on average (8%), and missed our mark on the changes between like reactions (0.28 eV off, or about 100% of their mean size). On those molecules ωB97M-V (7%) and CCSD(T) (5%) met our marks. The highest step of one atom's removal didn't predict the measured activation energies of eight whole etches of Si and SiO₂, and missed our mark. Three of those, all by halogens or their atoms, had a stage for which no path to a stable product was found, and the other five were off by 0.8 eV on average (about 80%). These checks, and any counts of repeated searches, are from calculations in our DFT code, another code. The quickest 26 of 28 steps that were searched afresh in both codes had the same sort of outcome, though in one a search found only a part of the path. Their r²SCAN+rVV10 barriers and other energies differed by a mean 0.018 eV (under 2%), and by at most 0.05 eV but for two reaction energies (0.13 and 0.28 eV), whose searches probably found different products. The other 2 weren't compared. RPBE has no dispersion term, so can put a state that dispersion binds, as it does a large adsorbed molecule, far too high. The methods' agreement is therefore also counted without it. A value “on a cluster” is a hybrid's on the slab, corrected to the named method on a cluster that is cut from it, and so isn't independent of that hybrid's."], "members": [{"member": "H₂O", "r²SCAN+rVV10": 1.3, "CCSD(T) on a cluster": 1.53, "HSE06-D3(BJ)": 1.47, "rev-vdW-DF2": 1.33, "RPBE": 1.72, "ωB97M-V on a cluster": 1.41}, {"member": "none", "note": "Its own record lists a doubt. DFT also followed a path whose top lies 0.10 eV lower. It was passed over for a side reaction or for its product, so there may be an easier way.", "r²SCAN+rVV10": 1.63, "CCSD(T) on a cluster": 1.85, "HSE06-D3(BJ)": 1.73, "rev-vdW-DF2": 1.59, "RPBE": 1.72, "ωB97M-V on a cluster": 1.73}], "agreement": {"margin": 0.03, "all methods but CCSD(T) on a cluster and RPBE and ωB97M-V on a cluster": {"on_each_member's_sign": {"agree": 2, "disagree": 0}, "on_each_pair's_order": {"agree": 1, "disagree": 0}}, "all methods": {"on_each_member's_sign": {"agree": 2, "disagree": 0}, "on_each_pair's_order": {"agree": 0, "disagree": 0, "too_close_to_tell": 1}}, "HSE06-D3(BJ) against r²SCAN+rVV10": {"on_each_member's_sign": {"agree": 2, "disagree": 0}, "on_each_pair's_order": {"agree": 1, "disagree": 0}, "mean_difference": 0.135, "mean_absolute_difference_as_percent_of_the_mean_size": 9.2, "mean_absolute_difference_in_changes_between_members_as_percent_of_their_mean_size": 21.2}, "rev-vdW-DF2 against r²SCAN+rVV10": {"on_each_member's_sign": {"agree": 2, "disagree": 0}, "on_each_pair's_order": {"agree": 1, "disagree": 0}, "mean_difference": -0.005, "mean_absolute_difference_as_percent_of_the_mean_size": 2.4, "mean_absolute_difference_in_changes_between_members_as_percent_of_their_mean_size": 21.2}, "CCSD(T) on a cluster against r²SCAN+rVV10": {"on_each_member's_sign": {"agree": 2, "disagree": 0}, "on_each_pair's_order": {"agree": 1, "disagree": 0}, "mean_difference": 0.225, "mean_absolute_difference_as_percent_of_the_mean_size": 15.4, "mean_absolute_difference_in_changes_between_members_as_percent_of_their_mean_size": 3.0}, "RPBE against r²SCAN+rVV10": {"on_each_member's_sign": {"agree": 2, "disagree": 0}, "on_each_pair's_order": {"agree": 0, "disagree": 0, "too_close_to_tell": 1}, "mean_difference": 0.255, "mean_absolute_difference_as_percent_of_the_mean_size": 17.4, "mean_absolute_difference_in_changes_between_members_as_percent_of_their_mean_size": 100.0}, "ωB97M-V on a cluster against r²SCAN+rVV10": {"on_each_member's_sign": {"agree": 2, "disagree": 0}, "on_each_pair's_order": {"agree": 1, "disagree": 0}, "mean_difference": 0.105, "mean_absolute_difference_as_percent_of_the_mean_size": 7.2, "mean_absolute_difference_in_changes_between_members_as_percent_of_their_mean_size": 3.0}}}, {"quantity": "the largest rise on the whole way from the reactants to the products, any desorption included, in eV", "methods_and_checks": ["Plane-wave PAW DFT on slabs in VASP 6.6.1, with no zero-point terms. A learned potential proposed the structures, r²SCAN+rVV10 converged them, and any other method is a single point on those. Where 17 saddles from the same search were set against experiments, mostly for small molecules on silicon and metals, r²SCAN+rVV10's energy from the gas was off by 0.38 eV on average (70% of their mean size), and too low in 16. Against seven measured activation energies of eliminations from silanes, halodisilanes and germanes in the gas, r²SCAN+rVV10 with zero-point terms was off by 0.18 eV on average (8%), and missed our mark on the changes between like reactions (0.28 eV off, or about 100% of their mean size). On those molecules ωB97M-V (7%) and CCSD(T) (5%) met our marks. The highest step of one atom's removal didn't predict the measured activation energies of eight whole etches of Si and SiO₂, and missed our mark. Three of those, all by halogens or their atoms, had a stage for which no path to a stable product was found, and the other five were off by 0.8 eV on average (about 80%). These checks, and any counts of repeated searches, are from calculations in our DFT code, another code. The quickest 26 of 28 steps that were searched afresh in both codes had the same sort of outcome, though in one a search found only a part of the path. Their r²SCAN+rVV10 barriers and other energies differed by a mean 0.018 eV (under 2%), and by at most 0.05 eV but for two reaction energies (0.13 and 0.28 eV), whose searches probably found different products. The other 2 weren't compared. RPBE has no dispersion term, so can put a state that dispersion binds, as it does a large adsorbed molecule, far too high. The methods' agreement is therefore also counted without it. A value “on a cluster” is a hybrid's on the slab, corrected to the named method on a cluster that is cut from it, and so isn't independent of that hybrid's."], "members": [{"member": "H₂O", "note": "It includes the relay's own desorption. In r²SCAN+rVV10 its surface after the step lies 0.70 eV above the lowest product found, so a better way to the gas may need up to that much less.", "r²SCAN+rVV10": 1.56, "CCSD(T) on a cluster": 1.53, "HSE06-D3(BJ)": 1.6, "rev-vdW-DF2": 1.57, "RPBE": 1.72, "ωB97M-V on a cluster": 1.48}, {"member": "none", "note": "Its own record lists a doubt.", "r²SCAN+rVV10": 1.63, "CCSD(T) on a cluster": 1.85, "HSE06-D3(BJ)": 1.73, "rev-vdW-DF2": 1.59, "RPBE": 1.72, "ωB97M-V on a cluster": 1.73}], "agreement": {"margin": 0.03, "all methods but CCSD(T) on a cluster and RPBE and ωB97M-V on a cluster": {"on_each_member's_sign": {"agree": 2, "disagree": 0}, "on_each_pair's_order": {"agree": 0, "disagree": 0, "too_close_to_tell": 1}}, "all methods": {"on_each_member's_sign": {"agree": 2, "disagree": 0}, "on_each_pair's_order": {"agree": 0, "disagree": 0, "too_close_to_tell": 1}}, "HSE06-D3(BJ) against r²SCAN+rVV10": {"on_each_member's_sign": {"agree": 2, "disagree": 0}, "on_each_pair's_order": {"agree": 1, "disagree": 0}, "mean_difference": 0.07, "mean_absolute_difference_as_percent_of_the_mean_size": 4.4, "mean_absolute_difference_in_changes_between_members_as_percent_of_their_mean_size": 85.7}, "rev-vdW-DF2 against r²SCAN+rVV10": {"on_each_member's_sign": {"agree": 2, "disagree": 0}, "on_each_pair's_order": {"agree": 0, "disagree": 0, "too_close_to_tell": 1}, "mean_difference": -0.015, "mean_absolute_difference_as_percent_of_the_mean_size": 1.6, "mean_absolute_difference_in_changes_between_members_as_percent_of_their_mean_size": 71.4}, "CCSD(T) on a cluster against r²SCAN+rVV10": {"on_each_member's_sign": {"agree": 2, "disagree": 0}, "on_each_pair's_order": {"agree": 1, "disagree": 0}, "mean_difference": 0.095, "mean_absolute_difference_as_percent_of_the_mean_size": 7.8, "mean_absolute_difference_in_changes_between_members_as_percent_of_their_mean_size": 357.1}, "RPBE against r²SCAN+rVV10": {"on_each_member's_sign": {"agree": 2, "disagree": 0}, "on_each_pair's_order": {"agree": 0, "disagree": 0, "too_close_to_tell": 1}, "mean_difference": 0.125, "mean_absolute_difference_as_percent_of_the_mean_size": 7.8, "mean_absolute_difference_in_changes_between_members_as_percent_of_their_mean_size": 100.0}, "ωB97M-V on a cluster against r²SCAN+rVV10": {"on_each_member's_sign": {"agree": 2, "disagree": 0}, "on_each_pair's_order": {"agree": 1, "disagree": 0}, "mean_difference": 0.01, "mean_absolute_difference_as_percent_of_the_mean_size": 5.6, "mean_absolute_difference_in_changes_between_members_as_percent_of_their_mean_size": 257.1}}}, {"quantity": "the saddle's energy from the gas, in eV", "methods_and_checks": ["Plane-wave PAW DFT on slabs in VASP 6.6.1, with no zero-point terms. A learned potential proposed the structures, r²SCAN+rVV10 converged them, and any other method is a single point on those. Where 17 saddles from the same search were set against experiments, mostly for small molecules on silicon and metals, r²SCAN+rVV10's energy from the gas was off by 0.38 eV on average (70% of their mean size), and too low in 16. Against seven measured activation energies of eliminations from silanes, halodisilanes and germanes in the gas, r²SCAN+rVV10 with zero-point terms was off by 0.18 eV on average (8%), and missed our mark on the changes between like reactions (0.28 eV off, or about 100% of their mean size). On those molecules ωB97M-V (7%) and CCSD(T) (5%) met our marks. The highest step of one atom's removal didn't predict the measured activation energies of eight whole etches of Si and SiO₂, and missed our mark. Three of those, all by halogens or their atoms, had a stage for which no path to a stable product was found, and the other five were off by 0.8 eV on average (about 80%). These checks, and any counts of repeated searches, are from calculations in our DFT code, another code. The quickest 26 of 28 steps that were searched afresh in both codes had the same sort of outcome, though in one a search found only a part of the path. Their r²SCAN+rVV10 barriers and other energies differed by a mean 0.018 eV (under 2%), and by at most 0.05 eV but for two reaction energies (0.13 and 0.28 eV), whose searches probably found different products. The other 2 weren't compared. RPBE has no dispersion term, so can put a state that dispersion binds, as it does a large adsorbed molecule, far too high. The methods' agreement is therefore also counted without it. A value “on a cluster” is a hybrid's on the slab, corrected to the named method on a cluster that is cut from it, and so isn't independent of that hybrid's."], "members": [{"member": "H₂O", "r²SCAN+rVV10": -0.05, "CCSD(T) on a cluster": 0.38, "HSE06-D3(BJ)": 0.21, "rev-vdW-DF2": 0.07, "RPBE": 1.01, "ωB97M-V on a cluster": 0.22}, {"member": "none", "note": "Its own record lists a doubt.", "r²SCAN+rVV10": 0.94, "CCSD(T) on a cluster": 1.23, "HSE06-D3(BJ)": 1.1, "rev-vdW-DF2": 0.95, "RPBE": 1.35, "ωB97M-V on a cluster": 1.1}], "agreement": {"margin": 0.03, "all methods but CCSD(T) on a cluster and RPBE and ωB97M-V on a cluster": {"on_each_member's_sign": {"agree": 1, "disagree": 1}, "on_each_pair's_order": {"agree": 1, "disagree": 0}}, "all methods": {"on_each_member's_sign": {"agree": 1, "disagree": 1}, "on_each_pair's_order": {"agree": 1, "disagree": 0}}, "HSE06-D3(BJ) against r²SCAN+rVV10": {"on_each_member's_sign": {"agree": 1, "disagree": 1}, "on_each_pair's_order": {"agree": 1, "disagree": 0}, "mean_difference": 0.21, "mean_absolute_difference_as_percent_of_the_mean_size": 42.4, "mean_absolute_difference_in_changes_between_members_as_percent_of_their_mean_size": 10.1}, "rev-vdW-DF2 against r²SCAN+rVV10": {"on_each_member's_sign": {"agree": 1, "disagree": 1}, "on_each_pair's_order": {"agree": 1, "disagree": 0}, "mean_difference": 0.065, "mean_absolute_difference_as_percent_of_the_mean_size": 13.1, "mean_absolute_difference_in_changes_between_members_as_percent_of_their_mean_size": 11.1}, "CCSD(T) on a cluster against r²SCAN+rVV10": {"on_each_member's_sign": {"agree": 1, "disagree": 1}, "on_each_pair's_order": {"agree": 1, "disagree": 0}, "mean_difference": 0.36, "mean_absolute_difference_as_percent_of_the_mean_size": 72.7, "mean_absolute_difference_in_changes_between_members_as_percent_of_their_mean_size": 14.1}, "RPBE against r²SCAN+rVV10": {"on_each_member's_sign": {"agree": 1, "disagree": 1}, "on_each_pair's_order": {"agree": 1, "disagree": 0}, "mean_difference": 0.735, "mean_absolute_difference_as_percent_of_the_mean_size": 148.5, "mean_absolute_difference_in_changes_between_members_as_percent_of_their_mean_size": 65.7}, "ωB97M-V on a cluster against r²SCAN+rVV10": {"on_each_member's_sign": {"agree": 1, "disagree": 1}, "on_each_pair's_order": {"agree": 1, "disagree": 0}, "mean_difference": 0.215, "mean_absolute_difference_as_percent_of_the_mean_size": 43.4, "mean_absolute_difference_in_changes_between_members_as_percent_of_their_mean_size": 11.1}}}, {"quantity": "the adsorption energy, in eV", "methods_and_checks": ["Plane-wave PAW DFT on slabs in VASP 6.6.1, with no zero-point terms. A learned potential proposed the structures, r²SCAN+rVV10 converged them, and any other method is a single point on those. Where 17 saddles from the same search were set against experiments, mostly for small molecules on silicon and metals, r²SCAN+rVV10's energy from the gas was off by 0.38 eV on average (70% of their mean size), and too low in 16. Against seven measured activation energies of eliminations from silanes, halodisilanes and germanes in the gas, r²SCAN+rVV10 with zero-point terms was off by 0.18 eV on average (8%), and missed our mark on the changes between like reactions (0.28 eV off, or about 100% of their mean size). On those molecules ωB97M-V (7%) and CCSD(T) (5%) met our marks. The highest step of one atom's removal didn't predict the measured activation energies of eight whole etches of Si and SiO₂, and missed our mark. Three of those, all by halogens or their atoms, had a stage for which no path to a stable product was found, and the other five were off by 0.8 eV on average (about 80%). These checks, and any counts of repeated searches, are from calculations in our DFT code, another code. The quickest 26 of 28 steps that were searched afresh in both codes had the same sort of outcome, though in one a search found only a part of the path. Their r²SCAN+rVV10 barriers and other energies differed by a mean 0.018 eV (under 2%), and by at most 0.05 eV but for two reaction energies (0.13 and 0.28 eV), whose searches probably found different products. The other 2 weren't compared. RPBE has no dispersion term, so can put a state that dispersion binds, as it does a large adsorbed molecule, far too high. The methods' agreement is therefore also counted without it. A value “on a cluster” is a hybrid's on the slab, corrected to the named method on a cluster that is cut from it, and so isn't independent of that hybrid's."], "members": [{"member": "H₂O", "r²SCAN+rVV10": -1.35, "CCSD(T) on a cluster": -1.14, "HSE06-D3(BJ)": -1.26, "rev-vdW-DF2": -1.26, "RPBE": -0.71, "ωB97M-V on a cluster": -1.19}, {"member": "none", "note": "Its own record lists a doubt.", "r²SCAN+rVV10": -0.69, "CCSD(T) on a cluster": -0.62, "HSE06-D3(BJ)": -0.63, "rev-vdW-DF2": -0.64, "RPBE": -0.37, "ωB97M-V on a cluster": -0.63}], "agreement": {"margin": 0.03, "all methods but CCSD(T) on a cluster and RPBE and ωB97M-V on a cluster": {"on_each_member's_sign": {"agree": 2, "disagree": 0}, "on_each_pair's_order": {"agree": 1, "disagree": 0}}, "all methods": {"on_each_member's_sign": {"agree": 2, "disagree": 0}, "on_each_pair's_order": {"agree": 1, "disagree": 0}}, "HSE06-D3(BJ) against r²SCAN+rVV10": {"on_each_member's_sign": {"agree": 2, "disagree": 0}, "on_each_pair's_order": {"agree": 1, "disagree": 0}, "mean_difference": 0.075, "mean_absolute_difference_as_percent_of_the_mean_size": 7.4, "mean_absolute_difference_in_changes_between_members_as_percent_of_their_mean_size": 4.5}, "rev-vdW-DF2 against r²SCAN+rVV10": {"on_each_member's_sign": {"agree": 2, "disagree": 0}, "on_each_pair's_order": {"agree": 1, "disagree": 0}, "mean_difference": 0.07, "mean_absolute_difference_as_percent_of_the_mean_size": 6.9, "mean_absolute_difference_in_changes_between_members_as_percent_of_their_mean_size": 6.1}, "CCSD(T) on a cluster against r²SCAN+rVV10": {"on_each_member's_sign": {"agree": 2, "disagree": 0}, "on_each_pair's_order": {"agree": 1, "disagree": 0}, "mean_difference": 0.14, "mean_absolute_difference_as_percent_of_the_mean_size": 13.7, "mean_absolute_difference_in_changes_between_members_as_percent_of_their_mean_size": 21.2}, "RPBE against r²SCAN+rVV10": {"on_each_member's_sign": {"agree": 2, "disagree": 0}, "on_each_pair's_order": {"agree": 1, "disagree": 0}, "mean_difference": 0.48, "mean_absolute_difference_as_percent_of_the_mean_size": 47.1, "mean_absolute_difference_in_changes_between_members_as_percent_of_their_mean_size": 48.5}, "ωB97M-V on a cluster against r²SCAN+rVV10": {"on_each_member's_sign": {"agree": 2, "disagree": 0}, "on_each_pair's_order": {"agree": 1, "disagree": 0}, "mean_difference": 0.11, "mean_absolute_difference_as_percent_of_the_mean_size": 10.8, "mean_absolute_difference_in_changes_between_members_as_percent_of_their_mean_size": 15.2}}}, {"quantity": "the reaction energy, in eV", "methods_and_checks": ["Plane-wave PAW DFT on slabs in VASP 6.6.1, with no zero-point terms. A learned potential proposed the structures, r²SCAN+rVV10 converged them, and any other method is a single point on those. Where 17 saddles from the same search were set against experiments, mostly for small molecules on silicon and metals, r²SCAN+rVV10's energy from the gas was off by 0.38 eV on average (70% of their mean size), and too low in 16. Against seven measured activation energies of eliminations from silanes, halodisilanes and germanes in the gas, r²SCAN+rVV10 with zero-point terms was off by 0.18 eV on average (8%), and missed our mark on the changes between like reactions (0.28 eV off, or about 100% of their mean size). On those molecules ωB97M-V (7%) and CCSD(T) (5%) met our marks. The highest step of one atom's removal didn't predict the measured activation energies of eight whole etches of Si and SiO₂, and missed our mark. Three of those, all by halogens or their atoms, had a stage for which no path to a stable product was found, and the other five were off by 0.8 eV on average (about 80%). These checks, and any counts of repeated searches, are from calculations in our DFT code, another code. The quickest 26 of 28 steps that were searched afresh in both codes had the same sort of outcome, though in one a search found only a part of the path. Their r²SCAN+rVV10 barriers and other energies differed by a mean 0.018 eV (under 2%), and by at most 0.05 eV but for two reaction energies (0.13 and 0.28 eV), whose searches probably found different products. The other 2 weren't compared. RPBE has no dispersion term, so can put a state that dispersion binds, as it does a large adsorbed molecule, far too high. The methods' agreement is therefore also counted without it. A value “on a cluster” is a hybrid's on the slab, corrected to the named method on a cluster that is cut from it, and so isn't independent of that hybrid's. A relay comes back unchanged, so it can't change this energy. Any differences here only show which forms of the surface and the product each case's search found."], "members": [{"member": "H₂O", "note": "It's to the lowest product found, which is at another bond or site than the path. The path's own is +0.21 eV in r²SCAN+rVV10.", "r²SCAN+rVV10": -0.49, "HSE06-D3(BJ)": -0.32, "rev-vdW-DF2": -0.39, "RPBE": -0.07}, {"member": "none", "note": "Its own record lists a doubt. It's to the lowest product found, which is at another bond or site than the path. The path's own is +0.10 eV in r²SCAN+rVV10.", "r²SCAN+rVV10": -0.49, "HSE06-D3(BJ)": -0.31, "rev-vdW-DF2": -0.39, "RPBE": -0.07}], "agreement": {"margin": 0.03, "all methods but RPBE": {"on_each_member's_sign": {"agree": 2, "disagree": 0}, "on_each_pair's_order": {"agree": 0, "disagree": 0, "too_close_to_tell": 1}}, "all methods": {"on_each_member's_sign": {"agree": 2, "disagree": 0}, "on_each_pair's_order": {"agree": 0, "disagree": 0, "too_close_to_tell": 1}}, "HSE06-D3(BJ) against r²SCAN+rVV10": {"on_each_member's_sign": {"agree": 2, "disagree": 0}, "on_each_pair's_order": {"agree": 0, "disagree": 0, "too_close_to_tell": 1}, "mean_difference": 0.175, "mean_absolute_difference_as_percent_of_the_mean_size": 35.7, "mean_absolute_difference_in_changes_between_members_as_percent_of_their_mean_size": null}, "rev-vdW-DF2 against r²SCAN+rVV10": {"on_each_member's_sign": {"agree": 2, "disagree": 0}, "on_each_pair's_order": {"agree": 0, "disagree": 0, "too_close_to_tell": 1}, "mean_difference": 0.1, "mean_absolute_difference_as_percent_of_the_mean_size": 20.4, "mean_absolute_difference_in_changes_between_members_as_percent_of_their_mean_size": null}, "RPBE against r²SCAN+rVV10": {"on_each_member's_sign": {"agree": 2, "disagree": 0}, "on_each_pair's_order": {"agree": 0, "disagree": 0, "too_close_to_tell": 1}, "mean_difference": 0.42, "mean_absolute_difference_as_percent_of_the_mean_size": 85.7, "mean_absolute_difference_in_changes_between_members_as_percent_of_their_mean_size": null}}}]}